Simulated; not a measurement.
{"formula": "Li2Ca3MgSi2N6", "space_group": "C2/m", "property": "relaxed structure and formation energy", "method": {"name": "r²SCAN", "program": "dft", "known_error": "On compounds other than oxides and halides in our tests, it missed measured formation enthalpies by 0.06 eV per atom and volumes by 1.6% on average. Its competing phases and elements may have used any of our builds. Put on one zero, their energies agreed within 0.13 meV per atom in nine of ten, but about one magnetic run in fifty ended in another state."}, "notes": ["A learned potential took the relaxation's first steps, and DFT finished it. No distortion of lower symmetry was looked for, except any that an order of spins or orbitals brings, so the crystal may be unstable against one.", "The hull is built from a list of measured and predicted phases of these elements, in the same method. Most of those were relaxed by a learned potential and then loosely by DFT, which in a few left the potential's cell as it was.", "A label such as Ca1 counts that element's sites, in the structure's order.", "Our list of phases has no other structure of this formula, so none was compared.", "The gap in r²SCAN is typically 20 to 30% too narrow, by our tests."], "structure": {"cell": {"a": 5.923, "b": 9.778, "c": 11.719, "beta": 99.65}, "sites": [["Li", "8j", 0.1744, 0.1755, 0.5594], ["Ca", "4g", 0, 0.1823, 0], ["Ca", "8j", 0.0509, 0.3232, 0.7464], ["Mg", "4i", 0.0644, 0, 0.722], ["Si", "4i", 0.3108, 0, 0.4366], ["Si", "4i", 0.3534, 0, 0.9187], ["N", "4i", 0.3394, 0, 0.0699], ["N", "4i", 0.3942, 0, 0.5916], ["N", "8j", 0.1571, 0.1441, 0.3825], ["N", "8j", 0.2341, 0.1444, 0.8512]], "relaxed_in": "r²SCAN", "before_relaxation": {"source": "a calculated one from the Open Quantum Materials Database", "space_group": "C2/m", "cell": {"a": 5.921, "b": 9.766, "c": 11.711, "beta": 99.48}, "sites": [["Li", "8j", 0.173, 0.1756, 0.5604], ["Ca", "4g", 0, 0.1831, 0], ["Ca", "8j", 0.0502, 0.3238, 0.7467], ["Mg", "4i", 0.0634, 0, 0.7228], ["Si", "4i", 0.3102, 0, 0.4364], ["Si", "4i", 0.3525, 0, 0.9191], ["N", "4i", 0.3384, 0, 0.0712], ["N", "4i", 0.3927, 0, 0.5922], ["N", "8j", 0.156, 0.1449, 0.3817], ["N", "8j", 0.2329, 0.1454, 0.8516]]}}, "values": {"formation_energy_eV_per_atom": -1.232, "energy_above_hull_meV_per_atom": 0, "cohesive_energy_eV_per_atom": 4.75, "band_gap_eV": 3.12, "gap_is_direct": true, "least_direct_gap_eV": 3.12, "density_g_per_cm3": 2.96, "volume_Å3_per_atom": 11.95, "magnetic_order": "none", "dimensions_of_bonding": 3, "is_polar": false, "nearest_neighbours_Å": {"Si–N": 1.71, "Li–N": 2.08, "Mg–N": 2.16, "Ca–N": 2.3}, "neighbours": {"Li": "4 N (2 at 2.08, 1 at 2.15 and 1 at 2.20 Å) [LiN₄, with angles of 89, 112, 113 and 115°]", "Ca1": "6 N (2 at 2.43, 2 at 2.71 and 2 at 2.73 Å)", "Ca2": "6 N at 2.30 to 2.75 Å [CaN₆ octahedron, uneven bonds, angles 68 to 107°]", "Mg": "5 N (2 at 2.16, 2 at 2.19 and 1 at 2.67 Å) and 2 Si at 2.63 and 2.65 Å", "Si1": "4 N (2 at 1.74, 1 at 1.80 and 1 at 1.83 Å), 2 Li at 2.46 Å and 1 Si at 2.47 Å [SiN₄ tetrahedron, angles 94 to 114°]", "Si2": "4 N (2 at 1.71, 1 at 1.79 and 1 at 1.80 Å) and 1 Si at 2.35 Å [SiN₄ tetrahedron, angles 98 to 112°]", "N1": "2 Si at 1.79 and 1.80 Å (82° apart) and 4 Ca (2 at 2.71 and 2 at 2.75 Å)", "N2": "2 Si at 1.80 and 1.83 Å (86° apart), 2 Li at 2.15 Å, 2 Ca at 2.56 Å and 1 Mg at 2.67 Å", "N3": "1 Si at 1.74 Å, 3 Li (2 at 2.08 and 1 at 2.20 Å), 1 Mg at 2.16 Å and 2 Ca at 2.50 Å", "N4": "1 Si at 1.71 Å, 1 Mg at 2.19 Å and 4 Ca (1 at 2.30, 2 at 2.43 and 1 at 2.73 Å)"}, "shortest_distances_of_other_pairs_Å": {"Li–Li": 2.29, "Li–Mg": 2.72, "Li–Ca": 2.82, "Ca–Si": 2.98, "Ca–Mg": 3.18, "Ca–Ca": 3.24}, "lowest_mixture_of_other_formulas": [{"formula": "Li4Ca2MgSi2N6", "space_group": "C2/m", "share_of_atoms": 0.536, "formation_energy_eV_per_atom": -1.139, "structure_is_from": "the Materials Project"}, {"formula": "Ca4MgSi2N6", "space_group": "Fddd", "share_of_atoms": 0.464, "formation_energy_eV_per_atom": -1.33, "structure_is_by_analogy": true}], "energy_above_that_mixture_meV_per_atom": -5}, "notes_on_the_results": {"notes": ["Through its 4 N, Li shares edges with 2 Li, 2 Ca, 1 Mg and 1 Si, and corners with 3 Li (Li–N–Li 101 to 106°), 4 Ca, 2 Mg and 3 Si. Through its 6 N, Ca1 shares edges with 7 Ca and 2 Si, and corners with 4 Ca (Ca–N–Ca 136 to 158°), 4 Mg and 4 Si. Through its 6 N, Ca2 shares edges with 2 Li, 5 Ca, 2 Mg and 2 Si, and corners with 4 Li, 2 Ca (Ca–N–Ca 136 to 158°), 1 Mg and 4 Si. Through its 5 N, Mg shares edges with 2 Li, 4 Ca and 2 Si, and corners with 4 Li, 6 Ca and 2 Si. Through its 4 N, Si1 shares edges with 2 Li, 2 Ca, 1 Mg and 1 Si, and corners with 6 Li, 4 Ca and 2 Mg. Through its 4 N, Si2 shares edges with 4 Ca, 1 Mg and 1 Si, and corners with 8 Ca.", "The formation energy is relative to bcc Li, fcc Ca, hcp Mg, diamond Si and N₂ molecules.", "No moments survive from a start with parallel spins.", "The band gap is direct, at the zone-boundary point k = (0, 1, 0). Here k is in the reciprocal axes of the conventional cell."]}, "run_times": {"relaxation_and_ground_state": ["The learned potential PET-MAD, first guess at the structure, which DFT may not use (28 atoms): 14 s on 4 vCPUs (AMD EPYC).", "r²SCAN single point, 2 runs (28 atoms): 13 s (32 k-points, spin-polarised) and 20 s (147 k-points) on 16 vCPUs (Intel Xeon).", "r²SCAN relaxation (28 atoms, 32 k-points, 5 steps): 11 s on 16 vCPUs (Intel Xeon).", "r²SCAN single point with band energies (28 atoms, 32 k-points, bands at 66 k-points): 11 s on 16 vCPUs (Intel Xeon).", "r²SCAN single point with band energies (28 atoms, 32 k-points, bands at 5 k-points): 27 s on 4 vCPUs (Intel Xeon).", "Together these used 17 vCPU-minutes."]}}